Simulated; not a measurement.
{"formula": "Cs5SiP3", "space_group": "Pnma", "property": "band gap under pressure", "method": {"name": "r²SCAN+rVV10, from cells of slightly less and more volume with the shape and atoms relaxed, at 0 K", "program": "dft", "known_error": "In our tests of r²SCAN on nine mostly stiff crystals without moments, the gap's dE/d ln V was on average 1.0 eV from the measured one and its dE/dP 7 meV per GPa, though a soft crystal's error per GPa can be many times that."}, "caution": "Some of these results are doubtful; see the notes after them.", "values": {"gap_slope_with_pressure_meV_per_GPa": 20.3, "gap_slope_with_log_volume_eV": -0.38, "least_direct_gap_slope_with_log_volume_eV": -0.75, "hydrostatic_bulk_modulus_GPa": 18.6}, "structure": {"cell": {"a": 14.034, "b": 5.961, "c": 15.394}, "sites": [["Cs", "4c", 0.0468, 0.25, 0.1543], ["Cs", "4c", 0.0625, 0.25, 0.4529], ["Cs", "4c", 0.1199, 0.25, 0.6884], ["Cs", "4c", 0.2762, 0.25, 0.2966], ["Cs", "4c", 0.3543, 0.25, 0.5513], ["Si", "4c", 0.2604, 0.25, 0.9367], ["P", "4c", 0.1062, 0.25, 0.9152], ["P", "4c", 0.3066, 0.25, 0.0723], ["P", "4c", 0.3634, 0.25, 0.8292]], "relaxed_in": "r²SCAN+rVV10", "starting_structure": "a measured one from the Crystallography Open Database"}, "ground_state": {"method": "r²SCAN+rVV10", "program": "dft", "energy_above_hull_meV_per_atom": 0, "band_gap_eV": 1.07, "magnetic_order": "none"}, "notes_on_the_results": {"notes": ["With 2% less and more volume (steps of 0.02 in ln V), and the shape and atoms relaxed, the pressure changes by +0.40 and −0.34 GPa, which is a bulk modulus of 18.6 GPa. Each 1% of volume changes a by 0.26%, b by 0.25% and c by 0.49%.", "The r²SCAN+rVV10 gap changes by +8 meV when squeezed and by −7 meV when stretched, so dE/d ln V is −0.38 eV and dE/dP is 20.3 meV per GPa.", "The least direct gap changes by +13 meV when squeezed and by −17 meV when stretched, so its dE/d ln V is −0.75 eV and its dE/dP is 40.7 meV per GPa.", "A slope of under 1 eV in the volume is within the method's error, so even its sign is unsure.", "The remaining notes are on the crystal's structure and ground state.", "At its size, the gap in r²SCAN+rVV10 is typically 20 to 40% too narrow, by our tests, and can be under half the real one."]}, "run_times": {"this_property": ["r²SCAN+rVV10 relaxation in a fixed cell, 8 runs (36 atoms, 32 k-points): from 32 s (3 steps) to 57 s (5 steps) on 16 vCPUs (AMD EPYC), summing to 5.8 min.", "r²SCAN+rVV10 single point with band energies, 3 runs (36 atoms, 8 k-points, bands at 19 k-points): 18 to 22 s each on 16 vCPUs (AMD EPYC), summing to 60 s.", "Together these used 1.8 vCPU-hours."]}}